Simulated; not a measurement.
{"formula": "Sr3Sc(BO3)3", "space_group": "R-3", "property": "Seebeck coefficient against doping and temperature", "of": {"carriers": "electrons"}, "method": {"name": "Boltzmann equation at a constant relaxation time, on HSE06's bands with spin–orbit coupling, as our own script fitted them to its levels and r²SCAN's", "program": "The DFT code and BoltzTraP2 26.3.1", "known_error": "In our only tests with gaps over 1 eV in r²SCAN, on three oxides and TiCoSb, whose gaps reach 2.2 eV, it fell short of all 14 measured coefficients, typically by a third."}, "notes": ["BoltzTraP2 interpolated the bands from 49 k-points that symmetry leaves distinct, and misses further points near the edges by about 3 meV.", "Each mass is that of one parabolic band with as many electrons and the same conductivity or Seebeck coefficient.", "The values without an axis are for grains of all orientations side by side.", "While one sign of carrier conducts, the coefficient depends on how the relaxation time changes with energy, and not on its length. The second set of values has scattering in proportion to the density of states, which in doped crystals missed measurements by more, nearly always falling short, and sometimes had the wrong sign.", "Doping only moves the Fermi level in the static crystal's bands, which is crude at 10²¹ per cm³. Phonon drag and polarons are left out, and whether the crystal can be so doped or so heated isn't calculated.", "The remaining notes are on the crystal's structure and ground state.", "The gap in r²SCAN is typically 20 to 30% too narrow, by our tests."], "caution": "Some of these results are doubtful; see the notes after them.", "values": {"net_doping_per_cm3": [1e+18, 1e+19, 1e+20, 1e+21], "seebeck_coefficient_microvolt_per_K": {"300 K": [-644, -446, -251, -94], "600 K": [-745, -546, -349, -160], "900 K": [-796, -597, -399, -204]}, "seebeck_coefficient_with_scattering_by_density_of_states_microvolt_per_K": {"300 K": [-589, -391, -191, -5], "600 K": [-681, -483, -285, -90], "900 K": [-740, -542, -343, -146]}, "seebeck_coefficient_by_axis_microvolt_per_K": {"a": {"300 K": [-633, -435, -239, -80], "600 K": [-735, -537, -340, -152], "900 K": [-788, -590, -392, -197]}, "c": {"300 K": [-656, -458, -264, -106], "600 K": [-753, -555, -357, -167], "900 K": [-802, -603, -405, -209]}}, "conductivity_over_relaxation_time_1e18_per_ohm_m_s": {"300 K": [0.011, 0.11, 1.1, 6.9], "600 K": [0.005, 0.05, 0.48, 3.8], "900 K": [0.0027, 0.027, 0.27, 2.3]}, "conductivity_over_relaxation_time_by_axis_1e18_per_ohm_m_s": {"a": {"300 K": [0.0087, 0.087, 0.82, 4.7], "600 K": [0.0035, 0.035, 0.34, 2.6], "900 K": [0.0019, 0.018, 0.18, 1.6]}, "c": {"300 K": [0.016, 0.16, 1.6, 11], "600 K": [0.0079, 0.079, 0.77, 6.3], "900 K": [0.0045, 0.045, 0.44, 3.9]}}, "fermi_level_above_the_conduction_band_bottom_eV": {"300 K": [-0.14, -0.08, -0.02, 0.06], "600 K": [-0.36, -0.24, -0.12, 0.01], "900 K": [-0.6, -0.42, -0.24, -0.06]}, "conductivity_mass_in_electron_masses": {"300 K": [2.5, 2.5, 2.6, 4.1], "600 K": [5.7, 5.7, 5.8, 7.4], "900 K": [10, 10, 11, 12]}, "seebeck_mass_in_electron_masses": {"300 K": [3.2, 3.2, 3.2, 3.4], "600 K": [3.5, 3.5, 3.5, 3.4], "900 K": [3.5, 3.5, 3.4, 3.3]}, "highest_power_factor_over_relaxation_time_1e10_W_per_m_K2_s": {"300 K": 8.0, "600 K": 10, "900 K": 9.7}, "doping_at_that_power_factor_per_cm3": {"300 K": 3e+20, "600 K": 7e+20, "900 K": 1e+21}, "seebeck_coefficient_at_that_power_factor_microvolt_per_K": {"300 K": -171, "600 K": -190, "900 K": -204}, "gap_of_these_bands_eV": 6.67}, "structure": {"cell": {"a": 12.119, "c": 9.193}, "sites": [["Sr", "18f", 0.0404, 0.4709, 0.3088], ["Sc", "3a", 0, 0, 0], ["Sc", "3b", 0, 0, 0.5], ["B", "18f", 0.0569, 0.1931, 0.2333], ["O", "18f", 0.006, 0.2646, 0.1857], ["O", "18f", 0.0338, 0.8788, 0.1394], ["O", "18f", 0.0526, 0.1645, 0.3799]], "relaxed_in": "r²SCAN", "starting_structure": "a measured one from the Crystallography Open Database"}, "ground_state": {"method": "r²SCAN", "program": "dft", "energy_above_hull_meV_per_atom": 0, "magnetic_order": "none"}, "notes_on_the_results": {"notes": ["The bands are r²SCAN's, corrected by a fit to HSE06's own levels at 48 k-points. Near the edges the fit misses a point that is left out of it by about 15 meV, on average.", "The bands have a gap of 6.67 eV, against a gap of 5.30 eV in r²SCAN with spin–orbit coupling.", "Within 0.3 eV of their bottom, the conduction bands have minima at Γ (one valley, shared by 2 bands), at Γ (one valley, 0.13 eV higher), at Γ (one valley, 0.19 eV higher) and at Γ (one valley, 0.21 eV higher). Near the conduction band's bottom the fit misses one of HSE06's own levels by 52 meV, so a valley there may be only the fit's, and the electrons' masses and coefficients may be well off.", "The highest power factor is sought among the dopings of 10¹⁷ to 10²¹ per cm³ that give the coefficient the carriers' own sign, and leave the Fermi level within 0.5 eV of the gap. At 900 K it is still rising at one of those limits."]}, "run_times": {"this_property": ["r²SCAN+SOC single point with band energies, 4 runs (32 atoms, 3×3×3 k-mesh): from 16 s (bands at 6 k-points) to 58 s (bands at 56 k-points) on 16 vCPUs (AMD EPYC), summing to 2.1 min.", "Gaussian-process model of a hybrid's correction to the bands, 4 runs: 1 to 2 s each on 4 vCPUs (AMD EPYC), summing to 7 s.", "HSE06+SOC single point with band energies, 7 runs (32 atoms, 3×3×3 k-mesh, bands at 6 k-points, light settings): 3.5 to 4.8 min each on 16 vCPUs (AMD EPYC), summing to 30 min.", "BoltzTraP2, band interpolation and Boltzmann transport (32 atoms, 25 bands, 49 irreducible k-points): 7 s on 4 vCPUs (AMD EPYC).", "BoltzTraP2, band interpolation and search for valleys (32 atoms, 25 bands, 49 irreducible k-points): 3 s on 4 vCPUs (AMD EPYC).", "Together these used 8.6 vCPU-hours."]}}